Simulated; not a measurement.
{"formula": "Mn2Sb", "space_group": "P4/nmm", "property": "orbital make-up of the electronic states", "method": {"name": "r²SCAN, with Löwdin's projections of the states", "program": "our DFT code", "known_error": "In our tests on 61 crystals, our DFT code and VASP agreed within 0.05 eV on a centre and 1 point on a share nine times in ten, but another choice of orbitals often changes a share by 10 to 60% of itself, and typically moves a centre by 0.1 eV, or by 0.3 for an early metal's d and 0.7 for a metal's p."}, "notes": ["Our DFT code projects the states on free atoms' orbitals, made orthogonal by Löwdin's method, and our own script averages over energy, so counts and shares are approximate.", "A shell's centre is the mean energy of the middle 80% of its filled states, over all its element's atoms, and its marks are the means around their 10% and 90% points. Its count includes its share of the bonds, so a formally empty shell has one too.", "Energies are from the Fermi level, and states are counted down to −12 eV, or −17 for Sb 5s and Sb 5p. A shell may have gaps between its marks, so its centre is a mean and needn't be a level. Weight in a distant band can pull a mark far out, and the centre too.", "Densities of states are of both spins, and are converged to about 5%, except beside narrow peaks and in dips. Those at the Fermi level are averaged over about 0.1 eV, so beside a steep edge they take in its tail.", "The rest of the states lies in shells that aren't named, such as most elements' outer s, or in no orbital, as between the atoms. Most metals' empty p shells aren't projected on, so their neighbours' counts and shares take in part of that weight.", "These states are calculated without spin–orbit coupling, which would split Sb 5p.", "The remaining notes are on the crystal's structure and ground state.", "r²SCAN can give a metal moments that are too large, or that the real one lacks, and can choose the wrong order.", "r²SCAN's large moments on Mn made several metals' volumes over 5% too large in our tests."], "caution": "The crystal's structure or ground state is in some doubt; see the notes after the results.", "values": {"filled_shells": {"Mn 3d": {"electrons_per_atom": 5.6, "centre_eV": -3.47, "lower_mark_eV": -4.9, "upper_mark_eV": -1.2}, "Sb 5s": {"electrons_per_atom": 1.7, "centre_eV": -10.29, "lower_mark_eV": -11.3, "upper_mark_eV": -5.6}, "Sb 5p": {"electrons_per_atom": 4.2, "centre_eV": -3.76, "lower_mark_eV": -6.1, "upper_mark_eV": -1.2}}, "states_at_the_fermi_level_per_eV_per_atom": 0.53, "mean_states_per_eV_per_atom_in_ranges_from_the_fermi_level": {"−1.5 to 0 eV": 0.5, "−0.3 to 0 eV": 0.43, "0 to 0.3 eV": 0.61, "0 to 1.5 eV": 0.93}, "shares_at_the_fermi_level_percent": {"Mn 3d": 73, "Sb 5p": 10, "Sb 5s": 1, "the rest": 16}, "states_at_the_fermi_level_per_eV_per_atom_of_its_element": {"Mn 3d": 0.58, "Sb 5s": 0.012, "Sb 5p": 0.16}}, "structure": {"origin_choice": 2, "cell": {"a": 4.168, "c": 6.507}, "sites": [["Mn", "2a", 0.75, 0.25, 0], ["Mn", "2c", 0.25, 0.25, 0.2885], ["Sb", "2c", 0.25, 0.25, 0.7203]], "relaxed_in": "r²SCAN", "starting_structure": "a measured one from the Crystallography Open Database"}, "ground_state": {"method": "r²SCAN", "program": "our DFT code", "energy_above_hull_meV_per_atom": 0, "magnetic_order": "ferrimagnetic", "kind_of_order_is_decided_in_this_method": false}, "notes_on_the_results": {"notes": ["Within 1.5 eV of the Fermi level the density of states, per eV and atom and averaged over about 0.1 eV, is highest (2.23) at the upper end of that range. Within 1.5 eV of the Fermi level it is lowest (0.24) at −0.60 eV.", "The remaining notes are on the crystal's structure and ground state.", "Learned potentials relaxed some other structures of this formula and put them higher, and DFT didn't calculate them, so one may still be lower.", "The magnetic order is undecided, since the lowest states are too close to rank with confidence."]}, "run_times": {"this_property": ["Our DFT code, r²SCAN single point with density of states (6 atoms, 486 k-points, 2,560-point k-mesh for the density of states, spin-polarised): 16 s on 16 vCPUs (AMD EPYC)."]}}